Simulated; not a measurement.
{"formula": "Mg2Sn2As3P", "space_group": "C2", "property": "point defect", "of": {"defect": "Nd on Mg's site"}, "method": {"name": "HSE06 supercell at one k-point, with the atoms held where r²SCAN+rVV10 left them after a search in PBEsol, and corrected for its size, with the 4f electrons of Nd held in the core, as many as Nd³⁺ has", "program": "VASP 6.6.1, with our DFT code for the band gap and the permittivities, and pydefect 0.10.1 for the correction", "known_error": "This sort of defect wasn't checked systematically, but donors' levels deeper than 0.1 eV were 0.3 eV from measured ones on average, and anion vacancies' 0.5 eV; any level at which the 4f shell of Nd gains or loses an electron is missing, and so is any charge that needs one."}, "notes": ["Charges from +1 to −3 were calculated, in a supercell of 48 atoms whose images lie 11.2 Å apart. There, at one mean-value k-point, away from Γ, VASP relaxed 22 defect structures with PBEsol, and then, with r²SCAN+rVV10, the best at each charge that the defect held. A relaxation stops, often at its first step in the second functional, once it is predicted to gain under 4 meV more in the first or 8 meV in the second, and that gain is counted. One that runs out of steps may have up to 50 meV left. The size correction (after Kumagai and Oba) uses a static permittivity of 11.3 to 12.2 by axis.", "Only the nearest neighbours are listed, so longer bonds may be left out.", "A shallow level's depth isn't the hybrid's own, since the model takes its mass and permittivity from the study in r²SCAN.", "The remaining notes are on the crystal's structure and ground state.", "The gap in r²SCAN+rVV10 is typically 20 to 30% too narrow, by our tests."], "caution": "Some of these results are doubtful; see the notes after them.", "values": {"host_band_gap_eV": 1.49, "stable_charges": [1, 0], "transition_levels": [{"charges": "+1/0", "above_valence_band_eV": 1.47, "below_conduction_band_eV": 0.01, "kind": "shallow donor"}]}, "structure": {"cell": {"a": 13.186, "b": 6.044, "c": 6.004, "beta": 116.86}, "sites": [["Mg", "4c", 0.121, 0, 0.8629], ["Sn", "4c", 0.1242, 0.5105, 0.3777], ["As", "2a", 0, 0.2578, 0], ["As", "4c", 0.2502, 0.2579, 0.7533], ["P", "2b", 0, 0.7493, 0.5]], "relaxed_in": "r²SCAN+rVV10", "starting_structure": "a calculated one from the Open Quantum Materials Database"}, "ground_state": {"method": "r²SCAN+rVV10", "program": "our DFT code", "energy_above_hull_meV_per_atom": 2, "magnetic_order": "none"}, "notes_on_the_results": {"notes": ["VASP then ran HSE06 on three of the defect's structures and on the perfect cell, with the atoms held. Those are the states that were stable in r²SCAN or might become so, and the hybrid hasn't tested any other charge. The valence-band top is the perfect cell's highest level, moved by r²SCAN's step from its k-point to the true top, and the gap of 1.5 eV is HSE06's by our DFT code. These values leave out spin–orbit coupling, which narrows the ground state's gap by 0.05 eV.", "As the Fermi level rises through the gap, the defect's charge goes from +1 to 0. (+1/0) is shallow: no deeper state of its electron was found, and a hydrogen-like model with a calculated band mass of 0.13 free-electron masses binds it by roughly 0.013 eV. No negative state was found to be stable in the gap (though the crossing (+1/−1) lies only 0.26 eV inside the conduction band).", "Counting from the valence-band top, the study from r²SCAN+rVV10's energies, in the same gap, has (+1/0) shallow, about 0.013 eV from the conduction-band bottom by a hydrogen-like model.", "At a charge of +1, it has 1 P at 2.76 Å and 3 As at 2.83 Å, where Mg had 1 P at 2.54 Å and 3 As at 2.61 Å.", "At a charge of −3 at least one starting structure didn't settle, or rearranged the whole cell, and is left out. The 4f electrons of Nd are held in the core, so any band edge, level or trapping that they would bring is left out."]}, "run_times": {"this_property": ["Our DFT code, r²SCAN single point, 2 runs (8 atoms): 10 s (50 k-points) and 17 s (200 k-points) on 4 vCPUs (AMD EPYC).", "Our DFT code, r²SCAN single point with band energies, 3 runs (8 atoms): from 8 s (50 k-points, bands at 5 k-points) to 20 s (50 k-points, bands at 106 k-points) on 4 vCPUs (AMD EPYC), summing to 47 s.", "Our DFT code, HSE06 single point with band energies (8 atoms, 75 k-points, bands at 3 k-points): 2.0 min on 16 vCPUs (AMD EPYC).", "Our DFT code, r²SCAN DFPT Γ-point phonons, permittivity and Born charges with their ground state (8 atoms, 120 k-points, 8×8×8 k-mesh for the density and further k-points of its own for the field's response): 2.8 min on 16 vCPUs (AMD EPYC).", "pydefect, finite-size charge corrections, 27 runs: 2 to 4 s each on 4 vCPUs (AMD EPYC), summing to 73 s.", "Its runs, timed or not, include those on the perfect crystal, and the semilocal search for the defect's structures."]}}